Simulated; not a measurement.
{"film": "amorphous GeO₂", "guest": "Sb", "method": "Plane-wave PAW DFT in our DFT code, at Γ, in fixed periodic cells with one added atom of the guest. Many starts were proposed by a learned potential, and r²SCAN found every structure here, with a cutoff of 330 eV, coarse grids and a held total spin. Energies are single points at those structures, with a free spin and the program's search for lower electronic states, in r²SCAN, r²SCAN+rVV10 and PBEsol at 570 eV, and in HSE06 and DD-PBE0 at 510 eV. (The cutoffs are smooth, and the program's warnings quote their upper ends, 10% higher.) Another method may prefer another site, spin or path than r²SCAN's. DD-PBE0 is PBE0 with 1/ε∞ of exact exchange, here 0.4. A full shell with a wide gap was tested for a magnetic state only in r²SCAN. There is no spin–orbit coupling, and no thermal or zero-point term. A cell's highest filled and lowest empty Kohn–Sham levels are given where they lie at the guest, shifted for its images, which can put them outside the gap.", "cells": "The film is modelled by 6 periodic cells, with no surface, which were chosen from 11 for a low energy and a wide gap. First the learned potential PET-MAD-S 1.6 quenched them from the melt at a median rate of about 60 K/ps, with springs to keep hot anions from pairing. r²SCAN, in an earlier build of our DFT code, then aged each by keeping whichever of over 100 local disturbances lowered it, and r²SCAN+rVV10 relaxed it to zero stress. This record uses 2 of them.", "check_against_measurements": "We found no measured energy of solution or charge level to check these against. Ten ions' bonds in silica, two silicate glasses and As₂Se₃ were a mean of 3.7% from those in X-ray absorption, and mostly too long, which missed our mark of 3%. The measured ions have compensating charges nearby, which these lack, and six are in a glass of another composition.", "known_errors": "Cells scatter by a median 0.14 eV, and in 10 trials another seed's first search moved the stablest energy by a mean of 0.15 eV (each about 6% of a typical one), and at worst by 0.65 eV. In cells four times as large, 9 energies at charge +1 moved by a mean of 0.02 eV (about 1%), 16 at +2 by 0.10 eV (2%), and 10 at higher charges by 0.25 eV (5%), and at worst by 0.53 eV. About a tenth of charged sites have a potential that is centred away from the guest, and can be further off. VASP's r²SCAN, at the same structures, differed from 21 energies of solution by a mean of 0.04 eV (1.5%). A search twice as hard found a site over 0.1 eV lower for 16 of 81 charges, and ended that much higher for 3. Real films have rarer and deeper sites, and other defects, than a few small cells do, and their density may differ.", "film_alone": {"atoms_in_a_cell": {"Ge": 36, "O": 72}, "density_g_per_cm3": 3.45, "r²SCAN_permittivity_at_Γ_as_a_median_of_three_cells": {"static": 5.12, "optical": 2.5}, "gap_at_Γ_eV": {"r²SCAN": 4.08, "r²SCAN+rVV10": 4.04, "PBEsol": 3.39, "HSE06": 5.33, "DD-PBE0": 7.73}}, "definitions": "An energy of solution is that of moving one atom from its own crystal (rhombohedral Sb, relaxed in each semilocal method on a dense mesh), or from the vacuum, to the lowest site found in a cell. Any electrons go to or from the middle of that method's gap. A real contact sets another Fermi level, and each eV higher adds the charge × 1 eV, so a negative energy needn't mean that the metal dissolves. A charge is the whole cell's, and needn't be the guest's oxidation state. Its images are corrected by Kumagai and Oba's scheme. Charges from −1 to +3 were tried. A learned potential relaxed over 100 starts in a cell, in its voids and its bonds, and at each charge r²SCAN relaxed the lowest few and some others. In cell 1 r²SCAN also started from low sites found there for Bi. In cell 2 r²SCAN also started from low sites found there for Ba. The guest replaces no atom, so a slow reaction with the film could end lower. A charge has values only if r²SCAN leaves no loose electron, hole or spin in the film in at least half of the cells, though the film's own bonds may take up or give a pair of electrons. A level under 0 or over the gap lies in a band. Two of the film's atoms count as bonded up to 0.33 Å over their covalent radii's sum, unless both are Si, Ge, B or P and they share two or more N, O or C neighbours. A bond is listed as broken or made only if their distance also changes by over 0.5 Å, and a metal's contacts with metals, Si or Ge aren't listed.", "stablest_charge_at_mid-gap": {"r²SCAN": "+1", "r²SCAN+rVV10": "+1", "PBEsol": "+1", "HSE06": "+1", "DD-PBE0": "+1"}, "its_mean_energy_of_solution_eV": {"from_its_crystal": {"r²SCAN": -1.07, "r²SCAN+rVV10": -1.19, "PBEsol": -1.02}, "from_the_free_atom": {"r²SCAN": -3.61, "r²SCAN+rVV10": -3.98, "PBEsol": -4.12, "HSE06": -3.61, "DD-PBE0": -3.57}}, "references'_moments_μB": {"the_free_atom": 3.0}, "mean_charge_levels_over_the_valence_edge_eV": {"r²SCAN": {"+3/+1": 0.83, "+1/−1": 3.59}, "r²SCAN+rVV10": {"+3/+1": 0.85, "+1/−1": 3.58}, "PBEsol": {"+3/+1": 0.72, "+1/−1": 3.18}, "HSE06": {"+3/+1": 1.69, "+1/−1": 4.57}, "DD-PBE0": {"+3/+1": 3.06, "+1/0": 6.04, "0/−1": 6.12}}, "methods_agree_on": {"the_stablest_charge": true, "the_sign_from_its_crystal": true, "the_sign_from_the_free_atom": true}, "by_charge": {"−1": {"mean_from_its_crystal_eV": {"r²SCAN": 2.03, "r²SCAN+rVV10": 1.93, "PBEsol": 1.95}, "mean_from_the_free_atom_eV": {"r²SCAN": -0.51, "r²SCAN+rVV10": -0.86, "PBEsol": -1.15, "HSE06": 0.2, "DD-PBE0": 0.87}, "r²SCAN_lowest_sites": {"cell 1": {"from_its_crystal_eV": 2.0, "charge_correction_in_that_eV": 0.28, "film's_bonds_changed": {"broken": {"Ge–O": 5}, "made": {"Ge–O": 4}}, "neighbours_Å": "O 1.97, O 2.10, Ge 2.73", "guest's_Bader_charge_e": 1.3, "cell's_moment_μB": 0, "highest_filled_level": {"over_the_film's_valence_edge_eV": 3.23, "share_on_the_guest": 0.38}, "atoms_within_3.6_Å_of_the_guest_xyz": "O -0.16 0.68 1.85; O 1.20 -1.63 0.57; Ge -2.45 -1.16 -0.35; O -2.83 0.63 0.12; O -1.36 -2.19 -1.41; O 3.22 0.30 0.85; Ge 0.60 -3.00 1.51; Ge -1.37 0.68 3.07"}, "cell 2": {"from_its_crystal_eV": 2.07, "charge_correction_in_that_eV": 0.25, "film's_bonds_changed": {"broken": {"Ge–O": 2}}, "neighbours_Å": "O 1.97, O 2.00, O 2.02, O 2.58", "guest's_Bader_charge_e": 1.99, "cell's_moment_μB": 0, "atoms_within_3.6_Å_of_the_guest_xyz": "O 0.25 -1.01 1.68; O 0.08 1.78 0.90; O 1.98 -0.28 -0.28; O -2.22 -0.10 1.32; Ge 2.62 -0.64 -1.84; O 1.32 -0.31 -2.99; Ge -1.42 -1.22 2.70; Ge 0.25 3.48 0.58; O 2.02 2.31 -1.85"}}}, "0": {"mean_from_its_crystal_eV": {"r²SCAN": 0.57, "r²SCAN+rVV10": 0.45, "PBEsol": 0.74}, "mean_from_the_free_atom_eV": {"r²SCAN": -1.97, "r²SCAN+rVV10": -2.34, "PBEsol": -2.36, "HSE06": -1.63, "DD-PBE0": -1.39}, "r²SCAN_lowest_sites": {"cell 1": {"from_its_crystal_eV": 0.07, "film's_bonds_changed": {"broken": {"Ge–O": 5}, "made": {"Ge–O": 4}}, "neighbours_Å": "O 1.95, O 2.08", "guest's_Bader_charge_e": 1.42, "cell's_moment_μB": 1.0, "guest's_Hirshfeld_moment_μB": 0.7, "highest_filled_level": {"over_the_film's_valence_edge_eV": 3.12, "share_on_the_guest": 0.61}, "atoms_within_3.6_Å_of_the_guest_xyz": "O -0.44 0.60 1.80; O 1.01 -1.73 0.57; O 2.97 0.09 0.78; O -3.16 0.18 -0.03; O -2.03 -2.06 -1.37; Ge 0.29 -3.07 1.47; Ge -1.71 0.60 2.98; O -0.93 -2.37 2.49; Ge 3.11 -1.74 0.39"}, "cell 2": {"from_its_crystal_eV": 1.07, "film's_bonds_changed": {"broken": {"Ge–O": 1}}, "neighbours_Å": "O 1.94, O 2.07", "guest's_Bader_charge_e": 1.4, "cell's_moment_μB": 1.0, "guest's_Hirshfeld_moment_μB": 0.75, "highest_filled_level": {"over_the_film's_valence_edge_eV": 3.02, "share_on_the_guest": 0.66}, "atoms_within_3.6_Å_of_the_guest_xyz": "O 0.56 1.81 0.39; O 0.84 0.26 -1.87; O -1.49 1.41 -1.96; Ge 2.55 -0.11 -2.12; O 0.32 1.27 3.10; Ge -0.02 3.45 0.46; O -2.53 -2.30 0.64; O -3.46 0.35 0.53; Ge -0.08 1.66 -3.19"}}}, "+1": {"mean_from_its_crystal_eV": {"r²SCAN": -1.07, "PBEsol": -1.02}, "mean_from_the_free_atom_eV": {"r²SCAN": -3.61, "r²SCAN+rVV10": -3.98, "PBEsol": -4.12, "HSE06": -3.61, "DD-PBE0": -3.57}, "r²SCAN_lowest_sites": {"cell 1": {"from_its_crystal_eV": -1.5, "charge_correction_in_that_eV": 0.3, "film's_bonds_changed": {"broken": {"Ge–O": 3}, "made": {"Ge–O": 1}}, "neighbours_Å": "O 1.93, O 2.00, O 2.05", "guest's_Bader_charge_e": 2.03, "cell's_moment_μB": 0, "highest_filled_level": {"over_the_film's_valence_edge_eV": -0.31, "share_on_the_guest": 0.13}, "atoms_within_3.6_Å_of_the_guest_xyz": "O -0.03 0.22 -1.92; O -0.17 1.96 0.33; O -2.04 0.04 0.19; O -1.34 -1.92 1.93; O -1.14 -2.62 -1.34; Ge 0.91 3.03 -0.57; Ge -2.76 -1.31 1.14; Ge -2.81 1.97 -0.19; Ge 0.26 1.49 -3.09; O 2.52 2.35 -0.50"}, "cell 2": {"from_its_crystal_eV": -0.64, "charge_correction_in_that_eV": 0.33, "film's_bonds_changed": {"broken": {"Ge–O": 1}}, "neighbours_Å": "O 1.94, O 2.04, O 2.08", "guest's_Bader_charge_e": 2.03, "cell's_moment_μB": 0, "highest_filled_level": {"over_the_film's_valence_edge_eV": 0.05, "share_on_the_guest": 0.04}, "atoms_within_3.6_Å_of_the_guest_xyz": "O 0.59 1.58 0.95; O 0.76 -1.28 1.39; O -1.55 -0.27 1.36; O 2.65 -0.77 -0.23; O -2.46 1.99 0.20; Ge -2.40 1.25 1.77; Ge 2.47 -1.75 1.23; Ge -0.69 -1.49 2.87; Ge 0.84 3.29 0.57; O 1.89 -0.72 -2.86"}}}, "+2": {"mean_from_its_crystal_eV": {"r²SCAN": 0.64, "r²SCAN+rVV10": 0.48, "PBEsol": 0.57}, "mean_from_the_free_atom_eV": {"r²SCAN": -1.9, "r²SCAN+rVV10": -2.31, "PBEsol": -2.53, "HSE06": -2.1, "DD-PBE0": -2.26}, "r²SCAN_lowest_sites": {"cell 1": {"from_its_crystal_eV": 0.54, "charge_correction_in_that_eV": 1.22, "film's_bonds_changed": {"broken": {"Ge–O": 5}, "made": {"Ge–O": 4}}, "neighbours_Å": "O 1.89, O 2.17, O 2.36, O 2.44", "guest's_Bader_charge_e": 2.05, "cell's_moment_μB": 1.0, "guest's_Hirshfeld_moment_μB": 0.02, "highest_filled_level": {"over_the_film's_valence_edge_eV": -0.32, "share_on_the_guest": 0.02}, "lowest_empty_level": {"over_the_film's_valence_edge_eV": 1.33, "share_on_the_guest": 0.04}, "atoms_within_3.6_Å_of_the_guest_xyz": "O -0.16 0.36 1.85; O 1.34 -1.60 0.57; O -1.24 -1.87 -0.75; O -2.42 0.25 0.17; Ge -2.89 -1.46 -0.12; O -1.28 0.63 -2.98; Ge -1.22 0.65 3.25; Ge 0.83 -2.99 1.70; O -0.40 -2.31 2.68; Ge 3.23 -1.51 0.34"}, "cell 2": {"from_its_crystal_eV": 0.74, "charge_correction_in_that_eV": 1.04, "film's_bonds_changed": {"made": {"Ge–O": 1}}, "neighbours_Å": "O 2.07, O 2.21, O 2.56", "guest's_Bader_charge_e": 1.45, "cell's_moment_μB": 1.0, "guest's_Hirshfeld_moment_μB": 0.78, "highest_filled_level": {"over_the_film's_valence_edge_eV": 0.94, "share_on_the_guest": 0.69}, "lowest_empty_level": {"over_the_film's_valence_edge_eV": 2.76, "share_on_the_guest": 0.69}, "atoms_within_3.6_Å_of_the_guest_xyz": "O -0.58 1.80 -0.84; O -0.27 1.03 1.93; O 0.29 0.07 -2.54; O 0.80 -1.37 2.27; Ge -0.59 1.60 -2.65; Ge -0.01 -0.18 3.29; O 2.60 2.06 0.20; O 3.03 0.13 -1.90"}}}, "+3": {"mean_from_its_crystal_eV": {"r²SCAN+rVV10": 1.14, "PBEsol": 0.94}, "mean_from_the_free_atom_eV": {"r²SCAN+rVV10": -1.65, "PBEsol": -2.16, "HSE06": -1.65, "DD-PBE0": -1.95}, "r²SCAN_lowest_sites": {"cell 1": {"charge_correction_in_that_eV": 2.53, "film's_bonds_changed": {"made": {"Ge–O": 1}}, "neighbours_Å": "O 2.09, O 2.11, O 2.19, O 2.36, O 2.46", "guest's_Bader_charge_e": 2.1, "cell's_moment_μB": 0, "atoms_within_3.6_Å_of_the_guest_xyz": "O 0.09 1.76 1.13; O 2.02 -0.44 0.43; O -0.51 -0.36 2.10; O 0.70 -2.08 -0.88; O 0.76 1.93 -1.32; Ge 0.53 3.13 -0.02; Ge -0.94 1.40 2.72; Ge 2.37 -2.15 -0.29; O -0.77 0.86 -3.33"}, "cell 2": {"from_its_crystal_eV": 1.05, "charge_correction_in_that_eV": 2.19, "film's_bonds_changed": {"broken": {"Ge–O": 1}, "made": {"Ge–O": 1}}, "neighbours_Å": "O 1.93, O 2.18, O 2.21, O 2.41", "guest's_Bader_charge_e": 2.07, "cell's_moment_μB": 0}}}}, "doubts": ["Some of these results are doubtful; see the notes after them."], "notes_on_the_results": {"doubts": ["At charge 0 in cell 1, the charge may only just stay at the guest, as it didn't in the search's first look, which can have been at another site.", "At charge +2 in cell 1, the charge may only just stay at the guest, as it didn't in the search's first look, which can have been at another site."]}, "run_times": ["the guest's starting places, by geometry alone, 2 runs: 11 to 12 s each on 4 vCPUs (AMD EPYC 9755).", "relaxations with a learned potential, and not DFT, 20 runs (109 atoms): 2 to 28 s each on one shared H100.", "relaxations at each charge, in r²SCAN at the searches' cutoff, in our DFT code, 2 runs (109 atoms): 135 to 155 s each on one H100.", "relaxations at each charge, in r²SCAN at the searches' cutoff, in our DFT code, 11 runs (109 atoms): 213 to 1,026 s each on 4 vCPUs (AMD EPYC 9755).", "relaxations of the film with the guest taken out, in r²SCAN at the searches' cutoff, in our DFT code, 5 runs (108 atoms): 406 to 1,742 s each on 4 vCPUs (AMD EPYC 9755).", "single points in r²SCAN, with the search for lower states, in our DFT code, 4 runs (108 atoms): 163 to 354 s each on 8 vCPUs (AMD EPYC 9755).", "single points in r²SCAN, then r²SCAN+rVV10, then PBEsol, with the search for lower states, in our DFT code, 12 runs (108 to 109 atoms): 54 to 548 s each on 8 vCPUs (AMD EPYC, AMD EPYC 9755).", "single points in HSE06, then DD-PBE0, with the search for lower states, in our DFT code, 2 runs (108 atoms): 15 s each on one H200.", "single points in HSE06, then DD-PBE0, with the search for lower states, in our DFT code, 10 runs (109 atoms): 18 to 38 s each on one H100.", "the free atom in r²SCAN, in our DFT code (1 atoms): 38 s on 8 vCPUs (AMD EPYC).", "the free atom in r²SCAN+rVV10, in our DFT code (1 atoms): 64 s on 8 vCPUs (AMD EPYC).", "the free atom in PBEsol, in our DFT code (1 atoms): 25 s on 8 vCPUs (AMD EPYC).", "the free atom in HSE06, in our DFT code (1 atoms): 30 s on 8 vCPUs (AMD EPYC).", "the free atom in DD-PBE0, in our DFT code (1 atoms): 39 s on 8 vCPUs (AMD EPYC 9755).", "the guest's own crystal, relaxed in r²SCAN, in our DFT code (2 atoms): 23 s on 8 vCPUs (AMD EPYC).", "the guest's own crystal, relaxed in r²SCAN+rVV10, in our DFT code (2 atoms): 21 s on 8 vCPUs (AMD EPYC).", "the guest's own crystal, relaxed in PBEsol, in our DFT code (2 atoms): 15 s on 8 vCPUs (AMD EPYC)."]}